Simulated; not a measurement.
{"formula": "CaCo9Si4", "space_group": "I4/mcm", "property": "plasma frequency and Fermi velocity", "method": {"name": "r²SCAN", "program": "The DFT code and BoltzTraP2 26.3.1", "known_error": "In our tests on 28 metals, its plasma frequencies missed the measured ones by 13% in the median and were mostly too high, most of all in the magnets Fe and FeSn, at 1.7 and 2.6 times the measured."}, "notes": ["BoltzTraP2 interpolated the bands from 1063 irreducible k-points. The sums over the Fermi surface are at 300 K, without spin–orbit coupling. The plasma frequency is Drude's, unscreened. All electrons are taken to have one mean free path λ, which isn't calculated. Correlations that make electrons heavier are left out.", "These are the figures of the magnetic order that is given, and can change much with that order.", "The remaining notes are on the crystal's structure and ground state.", "r²SCAN puts the magnetic metals Cr, Fe and Co too low in energy beside many of their compounds, so one that has been made can seem unstable, most of all where that element is among its competing phases.", "r²SCAN can give a metal moments that are too large, or that the real one lacks, and can choose the wrong order."], "values": {"plasma_frequency_eV": 2.44, "rms_fermi_velocity_1e5_m_per_s": 2.79, "resistivity_times_mean_free_path_1e-16_ohm_m2": 27.2, "lowest_plasma_frequency_eV": 2.24, "highest_plasma_frequency_eV": 2.79, "resistivity_times_mean_free_path_along_best_axis_1e-16_ohm_m2": 22.7, "resistivity_times_mean_free_path_along_worst_axis_1e-16_ohm_m2": 30.2, "spin_polarisation_of_current_percent": 90}, "structure": {"cell": {"a": 7.643, "c": 11.574}, "sites": [["Ca", "4a", 0, 0, 0.25], ["Co", "4d", 0, 0.5, 0], ["Co", "16k", 0.0688, 0.1962, 0], ["Co", "16l", 0.1296, 0.6296, 0.3199], ["Si", "16l", 0.1667, 0.6667, 0.1251]], "relaxed_in": "r²SCAN", "starting_structure": "a calculated one from the Alexandria database"}, "ground_state": {"method": "r²SCAN", "program": "dft", "energy_above_hull_meV_per_atom": 10, "magnetic_order": "ferromagnetic"}, "notes_on_the_results": {"notes": ["The plasma frequency is 2.24 eV in the ab plane and 2.79 along c, with a root mean square of 2.44.", "The resistivity times λ is 30.2 × 10⁻¹⁶ Ω m² in the ab plane and 22.7 along c, with a harmonic mean of 27.2.", "The mean plasma frequency is 2.38 eV for the majority spin and 0.54 eV for the minority spin, which add in squares. In these sums the two spins have 0.25 and 0.10 states per eV and atom, with root-mean-square velocities of 3.25 and 1.13 × 10⁵ m/s. With one relaxation time, the current's spin polarisation is 90%, in favour of the majority spin."]}, "run_times": {"this_property": ["r²SCAN single point with band energies, 18 runs (28 atoms, 400 k-points, spin-polarised): from 77 s (bands at 30 k-points) to 4.5 min (bands at 160 k-points) on 16 vCPUs (Intel Xeon), summing to 54 min.", "BoltzTraP2, band interpolation and Boltzmann transport, 5 runs (28 atoms, 25 bands): from 5 s (30 irreducible k-points) to 14 s (1,063 irreducible k-points) on 4 vCPUs (AMD EPYC), summing to 36 s.", "Together these used 14 vCPU-hours."]}}